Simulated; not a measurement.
{"formula": "(H3O)2H2P2O6", "space_group": "Pccn", "property": "electric field gradients and quadrupole couplings", "method": {"name": "r²SCAN+rVV10", "program": "dft", "known_error": "In our tests on 74 crystals, 83 quadrupole couplings of various elements lay typically 10% from the measured ones, and within 25% four times in five, though small ones can be far off."}, "notes": ["The gradients are for atoms at rest. Vzz is the tensor's principal value of largest size. A coupling is the size of eQVzz/h, for the isotope's tabulated quadrupole moment Q (Stone, IAEA, INDC(NDS)-0833, 2021). A site's number counts its element's sites in the structure's order.", "Our tests had no ²H. Where water or a CH₃, NH₃ or NH₄ group turns, a measured coupling is an average, and can be far smaller.", "The remaining notes are on the crystal's structure and ground state.", "In a crystal of molecules, the gap in r²SCAN+rVV10 was typically 35 to 45% narrower than by G₀W₀ in our tests."], "values": {"sites": {"H1": {"Vzz_1e21_V_per_m2": 2.35, "asymmetry": 0.12, "isotope": "2H", "quadrupole_coupling_size_MHz": 0.162, "highest_NQR_line_MHz": 0.127}, "H2": {"Vzz_1e21_V_per_m2": 1.95, "asymmetry": 0.14, "isotope": "2H", "quadrupole_coupling_size_MHz": 0.135, "highest_NQR_line_MHz": 0.106}, "H3": {"Vzz_1e21_V_per_m2": 2.13, "asymmetry": 0.19, "isotope": "2H", "quadrupole_coupling_size_MHz": 0.147, "highest_NQR_line_MHz": 0.117}, "H4": {"Vzz_1e21_V_per_m2": 2.05, "asymmetry": 0.16, "isotope": "2H", "quadrupole_coupling_size_MHz": 0.142, "highest_NQR_line_MHz": 0.112}, "P": {"Vzz_1e21_V_per_m2": 2.65, "asymmetry": 0.16}, "O1": {"Vzz_1e21_V_per_m2": 7.78, "asymmetry": 0.39, "Vzz_axis": "towards a neighbouring P", "isotope": "17O", "quadrupole_coupling_size_MHz": 4.82, "highest_NQR_line_MHz": 1.4}, "O2": {"Vzz_1e21_V_per_m2": 10.6, "asymmetry": 0.7, "Vzz_axis": "at 35° to the line to its nearest atom, an H", "isotope": "17O", "quadrupole_coupling_size_MHz": 6.57, "highest_NQR_line_MHz": 1.83}, "O3": {"Vzz_1e21_V_per_m2": 7.62, "asymmetry": 0.55, "Vzz_axis": "towards a neighbouring P", "isotope": "17O", "quadrupole_coupling_size_MHz": 4.72, "highest_NQR_line_MHz": 1.34}, "O4": {"Vzz_1e21_V_per_m2": -11.8, "asymmetry": 0.02, "Vzz_axis": "at 69° to the line to its nearest atom, an H", "isotope": "17O", "quadrupole_coupling_size_MHz": 7.31, "highest_NQR_line_MHz": 2.19}}}, "structure": {"cell": {"a": 6.407, "b": 11.337, "c": 9.377}, "sites": [["H", "8e", 0.0058, 0.2229, 0.0748], ["H", "8e", 0.1297, 0.0975, 0.4203], ["H", "8e", 0.147, 0.0523, 0.8562], ["H", "8e", 0.146, 0.531, 0.8362], ["P", "8e", 0.0808, 0.7387, 0.7046], ["O", "8e", -0.0042, 0.7095, 0.0671], ["O", "8e", -0.0045, 0.6825, 0.3288], ["O", "8e", 0.036, 0.6085, 0.7264], ["O", "8e", 0.2207, 0.0239, 0.4061]], "relaxed_in": "r²SCAN+rVV10", "starting_structure": "a measured one from the Crystallography Open Database"}, "ground_state": {"method": "r²SCAN+rVV10", "program": "dft", "energy_above_hull_meV_per_atom": 39, "magnetic_order": "none"}, "notes_on_the_results": {"notes": ["By Löwdin's projections, O1's p orbital along the axis of Vzz holds 1.55 electrons, and the two across it 1.77 each on average; O2's p orbital along the axis of Vzz holds 1.47 electrons, and the two across it 1.80 each on average; O4's p orbital along the axis of Vzz holds 1.90 electrons, and the two across it 1.53 each on average. These counts move charge from anions to cations, so they compare only between sites with like neighbours, and to about 0.03 electron. In our tests such counts followed large changes of a gradient, but not always those of about 10%.", "The remaining notes are on the crystal's structure and ground state.", "Its volume ends 6% smaller than in the measured structure from which it began. The calculation leaves out thermal and zero-point expansion."]}, "run_times": {"this_property": ["r²SCAN+rVV10 single point with electric field gradients (72 atoms, 60 k-points): 25 s on 16 vCPUs (Intel Xeon).", "r²SCAN+rVV10 single point (72 atoms, 60 k-points): 43 s on 16 vCPUs (Intel Xeon).", "Together these used 18 vCPU-minutes."]}}